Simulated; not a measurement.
{"conductor": "Ru (hcp)", "boundary": "(10-11)[1-210] symmetric tilt boundary", "disorientation_deg": 58, "guest": "Ni", "series": ["The resistance that guests add to the (10-11)[1-210] symmetric tilt boundary of Ru (hcp)", "The resistance that Ni adds to conductors' grain boundaries"], "method": "Landauer transmission at zero bias between two semi-infinite perfect crystals, from plane-wave PAW DFT in our DFT code, in r²SCAN, PBEsol and LAK (the meta-GGA of Lebeda, Aschebrock and Kümmel), all on one structure. The junction's potential comes from a slab of 46 atoms, with about 15 Å or more of each crystal, k-points that span 38 Å or more, a Gaussian smearing of 0.1 eV and no search for lower electronic states. Each crystal's potential comes from a bulk run of its own. The plane waves fade out smoothly around 480 eV in r²SCAN, 360 eV in PBEsol and 570 eV in LAK. The conductance per area, G, is averaged over the electrons' energies at 300 K, with the atoms at rest, and is summed over 1,815 inequivalent k-points in r²SCAN, which the program refined. With G₁ and G₂ the perfect crystals' ballistic conductances, the specific resistance is 1/G − (1/G₁ + 1/G₂)/2, a formula that takes the arriving electrons' directions to be randomised. 1 fΩ m² is 10⁻¹⁵ Ω m². Those sizes and methods are of the cell with 7.6 guests per nm². The clean boundary has the same cutoffs, in its own repeat.", "structure_found_by": "The clean boundary is flat, ordered and at 0 K. 1,969 trials on interatomic potentials, ranked by the learned potential PET-MAD, proposed its forms. r²SCAN relaxed the best in a periodic bicrystal, whose boundaries are about 14 Å apart, and this is the lowest that ended soundly, or the simplest that ties with it. It was then set between two perfect crystals at r²SCAN's lattice, which were held at the offset of that bicrystal's grains, and r²SCAN relaxed the 19 Å between them again, in a slab with about 7 Å or more of each. At 1.52 guests per nm², a learned potential proposed the guest's sites, r²SCAN relaxed 4 of them, and the lowest sound one was taken. Each denser cell starts from that site in a smaller repeat, with no new search, so it needn't be the lowest form at its coverage, and whether it would form wasn't calculated. Every cell was relaxed as a bicrystal with guests at one of its two boundaries, whose grains could part and slide, and then between perfect crystals as the clean one was. The guests are an ordered array, and not a random one. The dilute guest had no moment over 0.1 μB, so no cell has spin.", "tests": "On 15 ordered grain boundaries in 11 conductors, 25 Å of each crystal in the slab changed the resistance by at most 0.5%. Relaxing a region about 10 Å thicker around each of those boundaries changed its resistance by at most 2%. As a second code, SIESTA with TBtrans repeated 200 of our smaller ordered boundaries in PBEsol, on the same structures and by the same formula. Of those, 95 had a guest, and 183 were drawn at random. It gave no result on 2 more. Our DFT code's whole resistance differed from SIESTA's by a median 1.3%, and by at most 20%. In seven null tests, in which the guest was the host's own atom in a shaken supercell, the resistance came within 1.5% of the clean boundary's, and our margin for a real change is twice that. Without the refined run, what the guests add in the main method moved by a median 0.2% of the clean boundary's resistance, and by at most 3%, in 51 cells of 19 cases. A null test at copper's coherent twin was then 3.6% off, so without that run the margin is 7% at a boundary that reflects under a tenth.", "lab_check": "We found no usable measurement of what a known amount of an impurity adds to a boundary's resistance. On elemental metals' clean boundaries this method missed its lab check, as in earlier studies, since real polycrystals resisted up to several times as much.", "the_dilute_site": {"about": "In r²SCAN, PBEsol and RPBE, on r²SCAN's structures, scaled to each method's lattice, at a fixed length and at 0 K. A negative energy favours the boundary over the guest's lowest site in the bulk. In 20 tests, twice the area moved such an energy by about 0.04 eV on average (3 to 6% of the mean size), and by 0.2 eV at most. The lab check above isn't of these energies.", "sort": "in place of Ru", "distance_from_the_boundary's_plane_A": 0.0}, "by_coverage": [{"guests_per_nm2": 1.52, "guests'_spacing_along_their_rows_and_between_those_A": [8.3, 7.9], "doubts": ["Some of these results are doubtful; see the notes after them."], "results": {"r²SCAN": {"specific_resistance_fOhm_m2": 0.351, "conductance_per_fOhm_m2": 1.035, "perfect_crystal's_ballistic_conductance_per_fOhm_m2": 1.62, "percent_of_channels_reflected": 36.3, "program's_estimate_of_the_k_sum's_error_in_the_conductance_percent": 0.8}, "PBEsol": {"specific_resistance_fOhm_m2": 0.35, "conductance_per_fOhm_m2": 1.032, "perfect_crystal's_ballistic_conductance_per_fOhm_m2": 1.62, "percent_of_channels_reflected": 36.1, "program's_estimate_of_the_k_sum's_error_in_the_conductance_percent": 0.8}, "LAK": {"specific_resistance_fOhm_m2": 0.353, "conductance_per_fOhm_m2": 1.034, "perfect_crystal's_ballistic_conductance_per_fOhm_m2": 1.63, "percent_of_channels_reflected": 36.5, "program's_estimate_of_the_k_sum's_error_in_the_conductance_percent": 0.8}}, "clean_boundary's_specific_resistance_fOhm_m2": {"r²SCAN": 0.284, "PBEsol": 0.284, "LAK": 0.288}, "added_resistance_fOhm_m2": {"r²SCAN": 0.066, "PBEsol": 0.067, "LAK": 0.065}, "added_as_percent_of_the_clean": {"r²SCAN": 23, "PBEsol": 23, "LAK": 23}, "agreement": "All 3 methods with a value have it raise the resistance, by 23%.", "in_r²SCAN": {"guest's_neighbours_within_1.25_times_its_shortest_bonds_A": {"Ru": [2.51, 2.51, 2.58, 2.58, 2.59, 2.59, 2.59, 2.62, 2.62, 2.68, 2.68]}, "widening_over_the_clean_boundary_A": -0.03, "grains'_slide_from_the_start_A": 0.0, "largest_change_in_a_distance_under_3.5_A_from_the_start_A": 0.01, "guest's_Bader_charge_e": -0.02}, "notes_on_the_results": {"doubts": ["In r²SCAN and PBEsol and LAK this cell or the clean one lacks the second, refined self-consistent run, so their difference is less sure."]}}, {"guests_per_nm2": 2.53, "guests'_spacing_along_their_rows_and_between_those_A": [6.3, 6.2], "doubts": ["Some of these results are doubtful; see the notes after them."], "results": {"r²SCAN": {"specific_resistance_fOhm_m2": 0.381, "conductance_per_fOhm_m2": 1.003, "perfect_crystal's_ballistic_conductance_per_fOhm_m2": 1.62, "percent_of_channels_reflected": 38.2, "program's_estimate_of_the_k_sum's_error_in_the_conductance_percent": 0.7}, "PBEsol": {"specific_resistance_fOhm_m2": 0.381, "conductance_per_fOhm_m2": 0.9998, "perfect_crystal's_ballistic_conductance_per_fOhm_m2": 1.62, "percent_of_channels_reflected": 38.1, "program's_estimate_of_the_k_sum's_error_in_the_conductance_percent": 0.6}, "LAK": {"specific_resistance_fOhm_m2": 0.383, "conductance_per_fOhm_m2": 1.002, "perfect_crystal's_ballistic_conductance_per_fOhm_m2": 1.63, "percent_of_channels_reflected": 38.4, "program's_estimate_of_the_k_sum's_error_in_the_conductance_percent": 0.6}}, "clean_boundary's_specific_resistance_fOhm_m2": {"r²SCAN": 0.284, "PBEsol": 0.284, "LAK": 0.288}, "added_resistance_fOhm_m2": {"r²SCAN": 0.097, "PBEsol": 0.098, "LAK": 0.095}, "added_as_percent_of_the_clean": {"r²SCAN": 34, "PBEsol": 34, "LAK": 33}, "agreement": "All 3 methods with a value have it raise the resistance, by 33% to 34%.", "in_r²SCAN": {"guest's_neighbours_within_1.25_times_its_shortest_bonds_A": {"Ru": [2.51, 2.51, 2.58, 2.58, 2.58, 2.58, 2.59, 2.63, 2.63, 2.69, 2.69]}, "widening_over_the_clean_boundary_A": -0.05, "grains'_slide_from_the_start_A": 0.0, "largest_change_in_a_distance_under_3.5_A_from_the_start_A": 0.04, "guest's_Bader_charge_e": -0.02}, "notes_on_the_results": {"doubts": ["In r²SCAN and PBEsol and LAK this cell or the clean one lacks the second, refined self-consistent run, so their difference is less sure."]}}, {"guests_per_nm2": 7.6, "guests'_spacing_along_their_rows_and_between_those_A": [2.7, 4.9], "doubts": ["Some of these results are doubtful; see the notes after them."], "results": {"r²SCAN": {"specific_resistance_fOhm_m2": 0.365, "conductance_per_fOhm_m2": 1.019, "perfect_crystal's_ballistic_conductance_per_fOhm_m2": 1.62, "percent_of_channels_reflected": 37.2, "program's_estimate_of_the_k_sum's_error_in_the_conductance_percent": 0.6}, "PBEsol": {"specific_resistance_fOhm_m2": 0.368, "conductance_per_fOhm_m2": 1.013, "perfect_crystal's_ballistic_conductance_per_fOhm_m2": 1.62, "percent_of_channels_reflected": 37.3, "program's_estimate_of_the_k_sum's_error_in_the_conductance_percent": 0.6}, "LAK": {"specific_resistance_fOhm_m2": 0.364, "conductance_per_fOhm_m2": 1.022, "perfect_crystal's_ballistic_conductance_per_fOhm_m2": 1.63, "percent_of_channels_reflected": 37.2, "program's_estimate_of_the_k_sum's_error_in_the_conductance_percent": 0.6}}, "clean_boundary's_specific_resistance_fOhm_m2": {"r²SCAN": 0.284, "PBEsol": 0.284, "LAK": 0.288}, "added_resistance_fOhm_m2": {"r²SCAN": 0.081, "PBEsol": 0.084, "LAK": 0.076}, "added_as_percent_of_the_clean": {"r²SCAN": 28, "PBEsol": 30, "LAK": 26}, "agreement": "All 3 methods with a value have it raise the resistance, by 26% to 30%.", "in_r²SCAN": {"guest's_neighbours_within_1.25_times_its_shortest_bonds_A": {"Ru": [2.45, 2.45, 2.53, 2.53, 2.53, 2.53, 2.61, 2.61, 2.63], "Ni": [2.7, 2.7]}, "widening_over_the_clean_boundary_A": -0.22, "grains'_slide_from_the_start_A": 0.01, "largest_change_in_a_distance_under_3.5_A_from_the_start_A": 0.08, "guest's_Bader_charge_e": 0.0}, "notes_on_the_results": {"doubts": ["In r²SCAN and PBEsol and LAK this cell or the clean one lacks the second, refined self-consistent run, so their difference is less sure."]}}], "the_boundary": {"about": "In r²SCAN, for the clean boundary in the periodic bicrystal. A bond joins atoms within 3.24 Å. An atom is disturbed if its neighbours lie, as a root mean square, over a tenth of the shortest bond from their places in either grain.", "lattice_constants_A": [2.704, 2.704, 4.262], "energy_J_m2": 0.591, "excess_volume_A3_per_A2": 0.06, "repeat's_area_A2": 13.2, "the_boundary's_plane_is": "a mirror", "disturbed_atoms_per_nm2": 15.2, "net_bonds_missing_per_nm2": 0.0, "shortest_distances_A": {"bicrystal": {"Ru–Ru": 2.53}, "bulk": {"Ru–Ru": 2.64}}}, "structure_at_7.6_guests_per_nm2": {"guest's_place_among_the_atoms_between_counted_from_0": 9, "repeat_in_the_plane_A": [[2.7041, 0.0, 0.0], [-1.352, 4.8633, 0.0]], "lower_crystal": {"fills_the_heights_below_A": 5.164, "vectors_A": [[-2.7041, 0.0, 0.0], [-1.3521, -4.8633, 0.0], [1.352, 1.1277, 2.0524]], "atoms_A": [["Ru", -2.031, 5.609, 6.361], ["Ru", -0.679, 4.117, 8.071]]}, "atoms_between_A": [["Ru", 0.673, 2.994, 6.015], ["Ru", 2.025, 0.75, 6.364], ["Ru", -0.679, 4.122, 8.073], ["Ru", 0.673, 1.875, 8.408], ["Ru", 2.025, 0.391, 10.126], ["Ru", -0.679, 3.012, 10.467], ["Ru", 0.673, 1.533, 12.152], ["Ru", 0.673, 4.117, 12.518], ["Ru", -0.679, 2.62, 14.324], ["Ni", 0.673, 0.39, 14.324], ["Ru", 0.673, 4.117, 16.131], ["Ru", 0.673, 1.533, 16.497], ["Ru", -0.679, 3.013, 18.182], ["Ru", 2.025, 0.391, 18.522], ["Ru", 0.673, 1.875, 20.24], ["Ru", -0.679, 4.122, 20.576], ["Ru", 2.025, 0.75, 22.285], ["Ru", 0.673, 2.994, 22.634]], "upper_crystal": {"fills_the_heights_above_A": 23.485, "vectors_A": [[2.7041, 0.0, 0.0], [1.3521, 4.8633, 0.0], [-1.352, -1.1277, 2.0524]], "atoms_A": [["Ru", -0.679, 4.117, 20.577], ["Ru", -2.031, 5.609, 22.288]]}}, "run_times": ["r²SCAN relaxation between two leads, in our DFT code, 2 runs (30 atoms): 27 to 89 s each on 16 vCPUs (AMD EPYC, Intel Xeon 6975P-C).", "r²SCAN relaxation of a bicrystal and its third vector, in our DFT code, 4 runs (84 to 140 atoms): 38 to 927 s each on 32 vCPUs (AMD EPYC 9755, Intel Xeon).", "r²SCAN relaxation between two leads, in our DFT code, 2 runs (90 to 150 atoms): 224 to 237 s each on 32 vCPUs (AMD EPYC, AMD EPYC 9755).", "r²SCAN transmission in our DFT code, 2 runs (138 to 230 atoms): 128 to 318 s each on one H100.", "PBEsol transmission in our DFT code, 2 runs (138 to 230 atoms): 131 to 255 s each on one H100.", "LAK transmission in our DFT code, 2 runs (138 to 230 atoms): 161 to 417 s each on one H100.", "r²SCAN transmission in our DFT code, 2 runs (46 atoms): 762 to 769 s each on 16 vCPUs (AMD EPYC, Intel Xeon).", "PBEsol transmission in our DFT code, 2 runs (46 atoms): 540 to 577 s each on 16 vCPUs (AMD EPYC).", "LAK transmission in our DFT code, 2 runs (46 atoms): 641 to 817 s each on 16 vCPUs (AMD EPYC, Intel Xeon).", "r²SCAN relaxation of a bicrystal and its third vector, in our DFT code, 2 runs (28 atoms): 41 to 77 s each on 16 vCPUs (AMD EPYC 9755, Intel Xeon)."]}